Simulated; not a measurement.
{"material": "amorphous Si₃₁Se₆₄Te₅", "family": "infrared chalcogenide glasses", "design": {"base": "Se", "second": "Te", "second_percent": 5, "third": "Si", "third_percent": 31, "fourth": null, "fourth_percent": 0}, "nominal_atomic_percent": {"Se": 64.0, "Si": 31.0, "Te": 5.0}, "method": "A learned potential (a NEP) cooled 6 melts of about 100 atoms (starting temperature 1200 K) at 0.7 K/ps, under 0.3 GPa, and another, PET-MAD, annealed them. r²SCAN+rVV10 then relaxed each glass's atoms and volume at 0 K. The melts were cooled under a load, which was chosen to bring six trial glasses near their measured densities. So fast a quench leaves more disorder than a real glass has, and the composition may really crystallise or unmix. VASP then calculated the cells in r²SCAN+rVV10 at one k-point, without spin. A cell counts as relaxed if no force is over 0.15 eV/Å. A learned potential proposes how the ions follow a strain or a field, and directions in which it slides are pinned. That can leave one cell's modulus a fifth too high. The moduli are Voigt's averages, an upper bound. Neighbours are counted within 0.4 Å of the sum of their covalent radii but not across four-membered rings, and their means are over the atoms. The mean bond length averages each kind of bond's median. The formation energy is from the elements' crystals and molecules, whose runs had their own cutoff and k-meshes, with no correction. The electrons' responses are plain r²SCAN's. The spectrum is of independent electrons on a finer mesh, with the empty bands raised by HSE06's shift. Tauc's line is fitted where α is 100,000 to 400,000 per cm. The index is at 1550 nm, from that spectrum alone. The index leaves out the defects' absorption, below the Tauc gap or under 0.25 eV in r²SCAN. A nearly gapless cell's index can be a fifth from the others'.", "check_against_measurements": {"summary": "Against measurements on chalcogenide films and glasses, this method's mean error, and its root-mean-square error in a change, were: density 3% low and 4% (32 cases, and 1 with no value); Young's modulus 14% low and 20% (32 cases); index 7% high and 11% (18 cases); dielectric constant κ 4% high and 24% (8 cases, and 2 with no value); Tauc gap 22% low and 29% (27 cases). Over amorphous materials of all sorts, they were 1% high and 2% for 50 bond lengths, and 1% high and 13% for 53 coordination numbers. Between like materials the Tauc gap did no better than predicting no change. There were too few cases to judge dielectric constant κ. No formation energy or thermal conductivity was compared.", "properties": {"density": {"bar": "met", "least_change_taken_as_resolved": "10%"}, "Young's modulus": {"bar": "missed, with an error in a change of 20%, against a bar of 13% and 44% for predicting no change", "least_change_taken_as_resolved": "22%"}, "refractive index": {"bar": "missed, with an error in a change of 11%, against a bar of 3.5% and 22% for predicting no change", "least_change_taken_as_resolved": "13%"}, "mean bond length": {"bar": "missed, with an error in a change of 2.7% among films, against a bar of 2% and 22% for predicting no change", "least_change_taken_as_resolved": "4%"}, "mean coordination number": {"bar": "missed, with an error in a change of 13% (15% among films), against a bar of 10% and 69% for predicting no change", "least_change_taken_as_resolved": "17%"}}, "failed": {"Tauc gap, between like materials": "an error in a change of 29%, against a bar of 9% and 24% for predicting no change"}}, "remarks": ["Tauc's line is fitted to the cells' mean r²SCAN spectrum of independent electrons, raised by that much, where α is 100,000 to 400,000 cm⁻¹."], "density_g_per_cm3": {"mean": 3.363, "standard_error": 0.035, "cells": 6}, "youngs_modulus_gpa": {"mean": 11.924, "standard_error": 0.57, "cells": 6}, "refractive_index": {"mean": 2.137, "standard_error": 0.019, "cells": 4}, "static_dielectric_constant": {"mean": 6.018, "standard_error": 0.279, "cells": 4}, "tauc_gap_ev": {"mean": 2.361, "standard_error": 0.059, "cells": 4}, "mean_coordination": {"mean": 2.63, "standard_error": 0.007, "cells": 6}, "mean_bond_length_angstrom": {"mean": 2.312, "standard_error": 0.001, "cells": 6}, "formation_energy_ev_per_atom": {"mean": -0.362, "standard_error": 0.003, "cells": 6}, "reuss_lower_bound_on_youngs_modulus_gpa": 9.167, "neighbours": {"Se": {"Se": {"number": 0.089, "median_distance_angstrom": 2.378}, "Si": {"number": 1.852, "median_distance_angstrom": 2.289}, "Te": {"number": 0.068, "median_distance_angstrom": 2.567}}, "Si": {"Se": {"number": 3.823, "median_distance_angstrom": 2.289}, "Si": {"number": 0.075, "median_distance_angstrom": 2.352}, "Te": {"number": 0.102, "median_distance_angstrom": 2.528}}, "Te": {"Se": {"number": 0.867, "median_distance_angstrom": 2.567}, "Si": {"number": 0.633, "median_distance_angstrom": 2.528}, "Te": {"number": 0.6, "median_distance_angstrom": 2.753}}}, "spectrum": {"note": "Near and below the gap it includes the defect states that so fast a quench leaves.", "photon_energy_ev": [1.4, 1.9, 2.4, 2.9, 3.4, 3.9, 4.4, 4.9, 5.4], "epsilon_2": [0.0, 0.184, 0.2, 0.556, 1.517, 2.745, 3.789, 4.496, 5.193]}, "notes_on_the_results": {"remarks": ["HSE06's highest filled and lowest empty levels at Γ, which may be a defect's, lie 2.54, 1.72, 2.20, 2.52 eV apart in the cells. It puts the six levels on each side of the gap 0.63 eV further apart, on average, than r²SCAN does.", "The cells' own indices are 2.123, 2.177, 2.156, 2.090, and those cells' mean density is 3.398 g/cm³."]}, "run_times": ["melt and quench on a learned NEP in LAMMPS, and an anneal on PET-MAD-S 1.6, 6 runs (100 atoms): 884 to 1,286 s each on 4 vCPUs (AMD EPYC, Intel Xeon).", "r²SCAN+rVV10 relaxation in VASP, 6 runs (100 atoms): 302 to 1,863 s each on 16 vCPUs (AMD EPYC, Intel Xeon).", "r²SCAN response to a field in VASP, 4 runs (100 atoms): 955 to 6,604 s each on 16 vCPUs (AMD EPYC, Intel Xeon).", "r²SCAN+rVV10 force constants in VASP, 4 runs (100 atoms): 503 to 4,908 s each on 16 vCPUs (AMD EPYC, Intel Xeon).", "r²SCAN+rVV10 elastic constants in VASP, 6 runs (100 atoms): 736 to 1,434 s each on 16 vCPUs (AMD EPYC, Intel Xeon).", "HSE06 levels in VASP, 4 runs (100 atoms): 136 to 361 s each on 16 vCPUs (AMD EPYC, Intel Xeon).", "r²SCAN optical spectrum in VASP, 4 runs (100 atoms): 470 to 943 s each on 16 vCPUs (AMD EPYC, Intel Xeon)."]}